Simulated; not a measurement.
{"formula": "La8Ir3PtTe4", "space_group": "R-3m", "property": "electric field gradients and quadrupole couplings", "method": {"name": "r²SCAN+rVV10", "program": "dft", "known_error": "These runs use's own PAW data, which differ from the ground state's."}, "notes": ["The gradients are for atoms at rest. Vzz is the tensor's principal value of largest size. A coupling is the size of eQVzz/h, for the isotope's tabulated quadrupole moment Q (Stone, IAEA, INDC(NDS)-0833, 2021). A site's number counts its element's sites in the structure's order.", "Spin–orbit coupling is left out, which can move the gradients at and beside Ir, Pt and Te. In our tests it moved some heavy elements' by next to nothing, and Bi's in Bi₂Se₃ by over half.", "We haven't compared a gradient at Pt with measurement, so the known error doesn't cover it."], "caution": "Some of these results are doubtful; see the notes after them.", "structure": {"cell": {"a": 8.561, "c": 22.777}, "sites": [["La", "6c", 0, 0, 0.2365], ["La", "18h", 0.1632, 0.8368, 0.0965], ["Ir", "9d", 0.5, 0, 0.5], ["Pt", "3b", 0, 0, 0.5], ["Te", "3a", 0, 0, 0], ["Te", "9e", 0.5, 0, 0]], "relaxed_in": "r²SCAN+rVV10", "starting_structure": "a calculated one from the Alexandria database"}, "values": {"sites": {"La1": {"Vzz_1e21_V_per_m2": -2.78, "asymmetry": 0.0, "isotope": "139La", "quadrupole_coupling_size_MHz": 13.8, "highest_NQR_line_MHz": 2.97}, "La2": {"Vzz_1e21_V_per_m2": -3.65, "asymmetry": 0.16, "isotope": "139La", "quadrupole_coupling_size_MHz": 18.2, "highest_NQR_line_MHz": 3.89}, "Ir": {"Vzz_1e21_V_per_m2": -7.88, "asymmetry": 0.04, "Vzz_axis": "at 63° to its shortest bond (to La)", "isotope": "191Ir", "quadrupole_coupling_size_MHz": 155, "highest_NQR_line_MHz": 77.7}, "Pt": {"Vzz_1e21_V_per_m2": -6.77, "asymmetry": 0.0}, "Te1": {"Vzz_1e21_V_per_m2": 6.19, "asymmetry": 0.0}, "Te2": {"Vzz_1e21_V_per_m2": 6.6, "asymmetry": 0.26}}}, "ground_state": {"method": "r²SCAN+rVV10", "program": "dft", "energy_above_hull_meV_per_atom": 25, "magnetic_order": "none"}, "notes_on_the_results": {"notes": ["At Ir, a coarser mesh of k-points changes the gradient by 10%.", "Among the atoms of Ir, Vzz lies along 3 different directions.", "By Löwdin's projections in the DFT code, Ir's d orbitals hold 8.21 electrons, and dxy + dx²−y² − (dxz + dyz)/2 − dz² is −0.03, with z along the axis of Vzz. These counts move charge from anions to cations, so they compare only between sites with like neighbours, and to about 0.03 electron. A positive imbalance makes Vzz more positive, but uneven p orbitals, which aren't counted, often outweigh it.", "The gradient at Pt is what is left of large parts that cancel.", "The gradient at Ir is less sure than the known error says.", "At La1, La2, Pt, Te1 and Te2, a coarser mesh of k-points may change the gradient by up to a quarter, or by 0.04 × 10²¹ V/m² where it is small."]}, "run_times": {"this_property": ["r²SCAN+rVV10 single point with electric field gradients (16 atoms, 432 k-points): 86 s on 4 vCPUs (Intel Xeon).", "r²SCAN+rVV10 single point with electric field gradients on a coarser k-mesh as a check (16 atoms, 6×6×6 k-mesh): 98 s on 4 vCPUs (Intel Xeon).", "r²SCAN+rVV10 single point (16 atoms, 448 k-points): 32 s on 16 vCPUs (AMD EPYC).", "Together these used 21 vCPU-minutes."]}}